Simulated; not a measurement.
{"formula": "CsRb(N3)2", "space_group": "I422", "property": "band gap", "method": {"name": "HSE06, without phonons or spin–orbit coupling, but for the values that name the coupling", "program": "dft", "known_error": "In our tests on crystals other than halides to which it gave 4 to 6 eV, HSE06 missed 14 measured band gaps by 0.4 eV on average, nearly always too narrow, and 28 edges of absorption by as much, either way."}, "notes": ["Coordinates of k are in the reciprocal axes of the conventional cell.", "The remaining notes are on the crystal's structure and ground state.", "r²SCAN makes azides too stable beside N₂. So an azide can seem stable though the real one would release energy by giving off N₂."], "values": {"band_gap_eV": 5.51, "gap_type": "direct", "valence_top_at": "zone-boundary point k = (0, 0, 1)", "conduction_bottom_at": "zone-boundary point k = (0, 0, 1)", "least_direct_gap_eV": 5.51, "band_gap_with_spin_orbit_eV": 5.51}, "structure": {"cell": {"a": 6.459, "c": 7.816}, "sites": [["Cs", "2a", 0, 0, 0], ["Rb", "2b", 0, 0, 0.5], ["N", "4d", 0, 0.5, 0.25], ["N", "8j", 0.3711, 0.8711, 0.25]], "relaxed_in": "r²SCAN", "starting_structure": "a calculated one from the Open Quantum Materials Database"}, "ground_state": {"method": "r²SCAN", "program": "dft", "energy_above_hull_meV_per_atom": 7, "band_gap_eV": 4.7, "magnetic_order": "none"}, "notes_on_the_results": {"notes": ["Spin–orbit coupling doesn't change the gap in r²SCAN on this structure, and so is taken not to change HSE06's."]}, "run_times": {"this_property": ["HSE06 single point with band energies (8 atoms, 3×3×3 k-mesh, bands at 6 k-points): 9 s on 16 vCPUs (Intel Xeon).", "r²SCAN+SOC single point with band energies (8 atoms, 75 k-points, with a search for the band edges over many further k-points): 11 s on 16 vCPUs (Intel Xeon).", "Together these used 5.3 vCPU-minutes.", "Of these, the runs added for a study of the band edges with spin–orbit coupling (methods run: r²SCAN+SOC) used 2.9 vCPU-minutes.", "A calculation may also rest on runs that weren't added for it."]}}